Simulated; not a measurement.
{"formula": "CsTl2LaF6", "space_group": "R3", "property": "relaxed structure and formation energy", "method": {"name": "r²SCAN", "program": "our DFT code", "known_error": "On oxides and halides in our tests, it missed measured formation enthalpies by 0.07 eV per atom and volumes by 1% on average. Its competing phases and elements may have used any of our builds. Put on one zero, their energies agreed within 0.13 meV per atom in nine of ten, but about one magnetic run in fifty ended in another state."}, "notes": ["The values with spin–orbit coupling rest on a further run, with no atom moved. All the others leave it out. In our tests on six compounds, our DFT code and VASP differed by 0.01 eV per atom on average in the coupling's effect on the formation energy.", "The hull is built from a list of measured and predicted phases of these elements, in the same method. Most of those were relaxed by a learned potential and then loosely by DFT, which in a few left the potential's cell as it was.", "Without spin–orbit coupling, which lowers free atoms of Tl, Pb, Bi and Po, the cohesive energy is too high.", "A label such as Tl1 counts that element's sites, in the structure's order.", "Our list of phases has no other structure of this formula, so none was compared.", "Without spin–orbit coupling, the gap in r²SCAN of a halide of Tl or Pb is typically about 10% too narrow.", "With spin–orbit coupling a gap in r²SCAN is usually too narrow, so it needn't be nearer the real one than the gap without."], "values": {"formation_energy_eV_per_atom": -3.055, "energy_above_hull_meV_per_atom": 90, "cohesive_energy_eV_per_atom": 4.46, "band_gap_eV": 4.79, "gap_is_direct": false, "least_direct_gap_eV": 4.9, "density_g_per_cm3": 5.66, "volume_Å3_per_atom": 23.3, "magnetic_order": "none", "formation_energy_with_spin_orbit_eV_per_atom": -3.017, "band_gap_with_spin_orbit_eV": 4.6, "least_direct_gap_with_spin_orbit_eV": 4.71, "dimensions_of_bonding": 3, "is_polar": true, "nearest_neighbours_Å": {"La–F": 2.32, "Tl–F": 2.66, "Cs–F": 2.93}, "neighbours": {"Cs": "6 F (3 at 2.93 and 3 at 3.01 Å) [CsF₆ octahedron, angles 78 to 112°]", "Tl1": "6 F (3 at 2.73 and 3 at 2.84 Å)", "Tl2": "6 F (3 at 2.66 and 3 at 2.89 Å)", "La": "6 F (3 at 2.32 and 3 at 2.36 Å) [LaF₆ octahedron, angles 76 to 104°]", "F1": "1 La at 2.32 Å, 2 Tl at 2.84 and 2.89 Å and 1 Cs at 3.01 Å", "F2": "1 La at 2.36 Å, 2 Tl at 2.66 and 2.73 Å and 1 Cs at 2.93 Å"}, "shortest_distances_of_other_pairs_Å": {"Tl–La": 3.71, "Cs–Tl": 3.91}, "lowest_mixture_of_other_formulas": [{"formula": "CsLaF4", "space_group": "Pnma", "share_of_atoms": 0.6, "formation_energy_eV_per_atom": -3.988, "structure_is_by_analogy": true}, {"formula": "TlF", "space_group": "Pbcm", "share_of_atoms": 0.4, "formation_energy_eV_per_atom": -1.882, "structure_is_from": "the Materials Project"}], "energy_above_that_mixture_meV_per_atom": 90}, "structure": {"cell": {"a": 6.98, "c": 16.564}, "sites": [["Cs", "3a", 0, 0, 0], ["Tl", "3a", 0, 0, 0.2358], ["Tl", "3a", 0, 0, 0.7416], ["La", "3a", 0, 0, 0.5175], ["F", "9b", 0.0657, 0.7257, 0.1256], ["F", "9b", 0.1037, 0.4148, 0.2838]], "relaxed_in": "r²SCAN", "before_relaxation": {"source": "a calculated one from the Alexandria database", "space_group": "R3", "cell": {"a": 7.01, "c": 17.473}, "sites": [["Cs", "3a", 0, 0, 0], ["Tl", "3a", 0, 0, 0.2258], ["Tl", "3a", 0, 0, 0.7306], ["La", "3a", 0, 0, 0.5134], ["F", "9b", 0.0601, 0.7067, 0.1188], ["F", "9b", 0.0905, 0.4104, 0.271]]}}, "notes_on_the_results": {"notes": ["DFT reaches this structure both by itself and after a learned potential has taken the relaxation's first steps. No distortion of lower symmetry was looked for, except any that an order of spins or orbitals brings, so the crystal may be unstable against one.", "Through its 6 F, Tl1 shares edges with 3 La, and corners with 6 Tl (Tl–F–Tl 115 to 133°). Through its 6 F, Tl2 shares a face with 1 La, and corners with 6 Tl (Tl–F–Tl 115 to 133°) and 3 La. Through its 6 F, La shares a face with 1 Tl, edges with 3 Tl, and corners with 3 Tl. That count leaves out Cs.", "The formation energy is relative to bcc Cs, hcp Tl, double hcp La and F₂ molecules.", "No moments survive from a start with parallel spins.", "The band gap is indirect, from Γ to the zone-boundary point k = (0, 0.5, 1). The least direct gap lies at the zone-boundary point k = (0, 0.5, 1). Here k is in the reciprocal axes of the conventional cell."]}, "run_times": {"relaxation_and_ground_state": ["The learned potential PET-MAD, first guess at the structure, which DFT may not use (10 atoms): 12 s on 4 vCPUs (AMD EPYC).", "Our DFT code, r²SCAN single point, 4 runs (10 atoms): from 8 s (3×3×3 k-mesh) to 16 s (162 k-points) on 4 vCPUs (Intel Xeon), summing to 49 s.", "Our DFT code, r²SCAN relaxation, 2 runs (10 atoms): 13 s (3×3×3 k-mesh, 6 steps) and 18 s (50 k-points, 7 steps) on 4 vCPUs (Intel Xeon).", "Our DFT code, r²SCAN single point with band energies, 2 runs (10 atoms, 50 k-points): 14 s (bands at 10 k-points) and 23 s (bands at 41 k-points) on 4 vCPUs (Intel Xeon).", "Our DFT code, r²SCAN+SOC single point with band energies, 2 runs (10 atoms, 3×3×3 k-mesh): 12 s (bands at 10 k-points) and 19 s (with a search for the band edges over many further k-points) on 16 vCPUs (Intel Xeon).", "Together these used 17 vCPU-minutes."]}}